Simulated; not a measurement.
{"material": "amorphous Hf₈₇Y₁₃ oxide", "family": "amorphous high-κ oxides", "design": {"base": "Hf", "second": "Y", "second_percent": 13, "third": null, "third_percent": 0, "fourth": null, "fourth_percent": 0, "nitrogen": 0}, "nominal_atomic_percent": {"Hf": 29.64, "O": 65.93, "Y": 4.43}, "method": "One cell of this glass, which learned potentials quenched from the melt and DFT then relaxed. One cell's values scatter about the glass's. Springs kept the hot anions from pairing. So fast a quench leaves more disorder than a real glass has, and the composition may really crystallise or unmix. VASP then calculated the cells in r²SCAN+rVV10 at one k-point, without spin. A cell counts as relaxed if no force is over 0.15 eV/Å. A learned potential proposes how the ions follow a strain or a field, and directions in which it slides are pinned. That can leave one cell's modulus a fifth too high. The moduli are Voigt's averages, an upper bound. Neighbours are counted within 1.32 times the cation's usual distance to its three nearest anions, and their means are over the cations. The mean bond length averages each kind of bond's median. The formation energy is from the elements' crystals and molecules, whose runs had their own cutoff and k-meshes, with no correction. The electrons' responses are plain r²SCAN's. The spectrum is of independent electrons on a finer mesh, with the empty bands raised by HSE06's shift. Tauc's line is fitted where α is 30,000 to 200,000 per cm, and no gap is given where it ends well below the cells' lowest transitions. The index is at 633 nm, from ε∞ in a finite field, with that spectrum's dispersion.", "check_against_measurements": {"summary": "Against measurements on dense films and bulk glasses of oxides and oxynitrides, this method's mean error, and its root-mean-square error in a change, were: density 1% low and 5% (45 cases); Young's modulus 18% low and 21% (29 cases); index 1% high and 3% (34 cases); dielectric constant κ 3% low and 37% (76 cases); Tauc gap 13% low and 23% (31 cases, and 1 with no value). Over amorphous materials of all sorts, they were 1% high and 2% for 50 bond lengths, and 1% high and 13% for 53 coordination numbers. No formation energy or thermal conductivity was compared.", "properties": {"density": {"bar": "met", "least_change_taken_as_resolved": "12%"}, "Young's modulus": {"bar": "missed, with an error in a change of 21% (23% among films), against a bar of 11% and 64% for predicting no change", "least_change_taken_as_resolved": "26%"}, "refractive index": {"bar": "missed, with an error in a change of 4.1% among films, against a bar of 3.5% and 19% for predicting no change", "least_change_taken_as_resolved": "7%"}, "dielectric constant κ": {"bar": "missed, with an error in a change of 37% (45% among films), against a bar of 15% and 90% for predicting no change", "least_change_taken_as_resolved": "57%"}, "Tauc gap": {"bar": "missed, with an error in a change of 23%, against a bar of 9% and 39% for predicting no change", "least_change_taken_as_resolved": "26%"}, "mean bond length": {"bar": "missed, with an error in a change of 2.7% among films, against a bar of 2% and 22% for predicting no change", "least_change_taken_as_resolved": "4%"}, "mean coordination number": {"bar": "missed, with an error in a change of 13% (15% among films), against a bar of 10% and 69% for predicting no change", "least_change_taken_as_resolved": "17%"}}}, "atoms_in_the_cell": {"Hf": 29, "O": 64, "Y": 4}, "density_g_per_cm3": 8.975, "youngs_modulus_gpa": 155.219, "mean_coordination": 6.636, "mean_bond_length_angstrom": 2.129, "formation_energy_ev_per_atom": -3.752, "static_dielectric_constant": 18.303, "refractive_index": 2.078, "tauc_gap_ev": 5.455, "bulk_modulus_gpa": 117.277, "shear_modulus_gpa": 60.66, "electronic_dielectric_constant": 4.192, "hse06_gap_between_levels_at_gamma_ev": 5.276, "failures": [], "structure_from_the_learned_potential": {"cubic_cell_side_angstrom": 10.686, "positions_angstrom": {"Hf": [[8.014, 6.295, 4.513], [0.786, 9.396, 8.528], [2.853, 1.907, 9.488], [1.954, 9.488, 1.236], [7.979, 7.211, 8.765], [9.971, 8.63, 3.008], [5.977, 10.179, 9.185], [2.052, 8.55, 5.123], [0.175, 6.094, 6.047], [0.288, 4.553, 9.183], [2.169, 4.52, 3.911], [6.411, 2.92, 3.276], [9.094, 8.956, 6.404], [0.134, 2.57, 1.606], [7.771, 10.573, 3.925], [4.744, 1.12, 1.061], [2.76, 4.556, 0.727], [9.535, 3.324, 5.28], [8.093, 2.384, 0.056], [8.938, 10.047, 0.234], [10.549, 1.481, 7.883], [6.703, 1.554, 6.384], [5.326, 7.925, 0.471], [5.37, 4.898, 9.269], [5.642, 4.798, 6.135], [0.795, 0.934, 4.195], [3.85, 1.44, 4.91], [2.729, 4.072, 7.035], [8.103, 4.065, 8.007]], "O": [[0.12, 1.868, 5.919], [7.664, 4.411, 5.681], [9.367, 1.197, 1.068], [5.568, 2.819, 5.155], [7.584, 0.64, 9.789], [1.737, 0.556, 8.477], [1.055, 0.786, 2.204], [9.183, 3.798, 1.123], [3.482, 2.256, 6.7], [4.15, 5.999, 10.53], [10.575, 8.051, 5.147], [9.813, 5.216, 4.529], [4.287, 5.584, 7.566], [6.786, 5.698, 7.858], [7.882, 1.965, 4.266], [3.914, 2.916, 0.593], [5.581, 9.976, 0.638], [1.873, 6.513, 4.65], [2.899, 0.419, 0.506], [8.995, 6.892, 2.735], [1.26, 3.001, 8.139], [6.997, 3.875, 9.942], [7.066, 4.769, 3.062], [10.376, 2.611, 3.572], [6.03, 6.524, 5.108], [4.813, 8.473, 9.164], [1.885, 8.648, 10.046], [10.156, 0.017, 9.441], [3.798, 4.658, 5.243], [2.353, 2.443, 4.094], [7.597, 8.68, 10.188], [9.892, 4.481, 7.142], [7.251, 8.676, 7.573], [6.662, 2.029, 1.484], [7.798, 8.526, 4.629], [7.933, 10.614, 6.004], [1.948, 8.319, 7.166], [9.142, 5.571, 9.39], [9.816, 8.159, 8.307], [9.818, 10.386, 4.145], [1.16, 4.247, 5.65], [1.328, 3.008, 10.623], [6.179, 7.15, 2.089], [2.437, 10.643, 5.023], [5.79, 0.161, 4.655], [4.652, 1.81, 2.989], [3.6, 8.246, 1.61], [6.601, 6.412, 10.236], [9.502, 2.876, 9.216], [3.496, 3.831, 9.042], [10.538, 10.269, 6.893], [1.255, 4.282, 2.137], [1.477, 5.701, 10.307], [3.62, 5.099, 2.527], [1.392, 5.69, 7.76], [5.59, 0.152, 7.285], [8.524, 2.254, 6.994], [4.779, 1.123, 9.597], [4.004, 8.369, 4.904], [10.546, 9.01, 1.075], [8.816, 6.807, 6.39], [8.273, 9.669, 2.201], [6.144, 3.284, 7.599], [1.353, 8.928, 3.168]], "Y": [[5.826, 8.967, 5.939], [2.865, 7.021, 8.909], [7.934, 5.689, 1.215], [4.492, 6.871, 3.38]]}}, "structure_relaxed_by_dft": {"cubic_cell_side_angstrom": 10.665, "positions_angstrom": {"Hf": [[7.99, 6.287, 4.492], [0.796, 9.373, 8.5], [2.868, 1.896, 9.424], [1.957, 9.49, 1.238], [7.951, 7.184, 8.733], [9.959, 8.609, 3.005], [5.967, 10.154, 9.145], [2.046, 8.535, 5.119], [0.165, 6.092, 6.055], [0.282, 4.533, 9.178], [2.148, 4.524, 3.905], [6.373, 2.918, 3.266], [9.071, 8.949, 6.394], [0.159, 2.552, 1.603], [7.756, 10.565, 3.902], [4.741, 1.131, 1.045], [2.772, 4.542, 0.72], [9.512, 3.327, 5.266], [8.087, 2.361, 0.071], [8.923, 10.009, 0.228], [10.514, 1.474, 7.87], [6.69, 1.562, 6.364], [5.344, 7.914, 0.465], [5.345, 4.854, 9.271], [5.624, 4.799, 6.13], [0.788, 0.938, 4.21], [3.837, 1.448, 4.918], [2.701, 4.074, 7.02], [8.083, 4.047, 8.006]], "O": [[0.108, 1.872, 5.911], [7.644, 4.406, 5.675], [9.374, 1.173, 1.055], [5.54, 2.82, 5.144], [7.574, 0.629, 9.759], [1.728, 0.55, 8.453], [1.072, 0.775, 2.212], [9.19, 3.78, 1.107], [3.47, 2.247, 6.738], [4.142, 5.993, 10.527], [10.543, 8.034, 5.138], [9.79, 5.222, 4.527], [4.281, 5.568, 7.561], [6.764, 5.676, 7.849], [7.855, 1.976, 4.266], [4.022, 2.967, 0.549], [5.577, 9.969, 0.614], [1.861, 6.501, 4.646], [2.895, 0.454, 0.488], [8.985, 6.872, 2.724], [1.237, 2.994, 8.117], [6.985, 3.846, 9.933], [7.05, 4.757, 3.048], [10.353, 2.61, 3.56], [6.009, 6.52, 5.101], [4.808, 8.443, 9.142], [1.883, 8.645, 10.031], [10.126, 0.011, 9.402], [3.774, 4.644, 5.244], [2.338, 2.448, 4.12], [7.57, 8.633, 10.186], [9.863, 4.486, 7.14], [7.225, 8.68, 7.57], [6.677, 1.984, 1.511], [7.795, 8.511, 4.61], [7.911, 10.594, 5.982], [1.941, 8.277, 7.156], [9.115, 5.558, 9.387], [9.791, 8.15, 8.293], [9.796, 10.364, 4.134], [1.132, 4.24, 5.64], [1.359, 2.982, 10.603], [6.187, 7.138, 2.09], [2.43, 10.622, 5.02], [5.779, 0.174, 4.628], [4.609, 1.802, 2.974], [3.61, 8.257, 1.61], [6.577, 6.379, 10.21], [9.483, 2.859, 9.205], [3.44, 3.861, 9.032], [10.534, 10.246, 6.858], [1.26, 4.26, 2.126], [1.465, 5.687, 10.302], [3.617, 5.081, 2.529], [1.385, 5.678, 7.754], [5.574, 0.15, 7.244], [8.508, 2.246, 6.99], [4.78, 1.12, 9.547], [3.99, 8.353, 4.893], [10.535, 8.997, 1.069], [8.778, 6.802, 6.388], [8.261, 9.644, 2.189], [6.125, 3.274, 7.59], [1.358, 8.899, 3.163]], "Y": [[5.819, 8.95, 5.911], [2.862, 7.0, 8.911], [7.944, 5.67, 1.189], [4.477, 6.869, 3.359]]}}, "run_times": ["melt and quench on the learned potential PET-MAD-S 1.6, 4 runs (97 to 100 atoms): 3,780 to 7,882 s each on 4 vCPUs (AMD EPYC, Intel Xeon).", "r²SCAN+rVV10 relaxation in VASP, 6 runs (97 to 102 atoms): 290 to 1,684 s each on 16 vCPUs (AMD EPYC, Intel Xeon).", "r²SCAN response to a field in VASP, 4 runs (97 to 102 atoms): 911 to 2,289 s each on 16 vCPUs (AMD EPYC).", "r²SCAN+rVV10 force constants in VASP, 4 runs (97 to 102 atoms): 528 to 783 s each on 16 vCPUs (AMD EPYC, Intel Xeon).", "r²SCAN+rVV10 elastic constants in VASP, 5 runs (97 to 102 atoms): 756 to 1,133 s each on 16 vCPUs (AMD EPYC).", "HSE06 levels in VASP, 4 runs (97 to 102 atoms): 254 to 394 s each on 16 vCPUs (AMD EPYC, Intel Xeon).", "r²SCAN optical spectrum in VASP, 4 runs (97 to 102 atoms): 662 to 946 s each on 16 vCPUs (AMD EPYC, Intel Xeon).", "melt and quench on the learned potential PET-MAD-S 1.6 (with VASP's single points, to correct its pressure), 2 runs (97 to 102 atoms): 3,933 to 6,310 s each on 4 vCPUs (Intel Xeon).", "r²SCAN+rVV10 elastic constants in VASP, with no result: 976 s on 16 vCPUs (AMD EPYC)."]}